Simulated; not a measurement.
{"formula": "ZnCO3", "space_group": "R-3c", "property": "the elastic constants, and the bulk, shear and Young's moduli", "method": {"name": "small strains, starting from the crystal as relaxed in rev-vdW-DF2", "program": "VASP 6.6.1", "run_in": "rev-vdW-DF2", "as_run": ["VASP strained the relaxed crystal, in rev-vdW-DF2."], "by_quantity": ["bulk modulus: rev-vdW-DF2, Hill's mean"], "in_general": "The cell is strained slightly along each independent direction, its atoms are relaxed, and the elastic constants are read from the stresses, in the ground state's own method and magnetic order. The moduli are Hill's means for a dense polycrystal at 0 K. They say how a perfect crystal gives at first, and nothing of when it yields or breaks. Our DFT code, VASP or ABINIT gives the forces and stresses, and our own scripts fit the constants to them. Outside our DFT code they also relax the atoms, and they correct VASP's stress for its cutoff."}, "notes": ["VASP strained the relaxed crystal, in rev-vdW-DF2."], "values": {"bulk_modulus_in_GPa": 124, "shear_modulus_in_GPa": 54, "Young's_modulus_in_GPa": 141}, "structure": {"cell": {"a": 4.686, "c": 14.987}, "sites": [["Zn", "6b", 0, 0, 0], ["C", "6a", 0, 0, 0.25], ["O", "18e", 0.2762, 0, 0.25]], "relaxed_in": "rev-vdW-DF2", "starting_structure": "a measured one from the Crystallography Open Database"}, "notes_on_the_results": {"notes": ["Elastic constants in GPa (atoms relaxed under strains of about 1%, x along a and y in the plane of a and b): C₁₁ = 248, C₁₂ = 110, C₁₃ = 75.5, C₃₃ = 149, C₄₄ = 41.8, C₁₄ = 7.3.", "A polycrystal, by Hill's mean: bulk modulus 124 GPa, shear modulus 53.8 GPa, Young's modulus 141 GPa, Poisson's ratio 0.31."]}, "run_times": {"this_calculation": ["The learned potential PET-OMat, finite-difference Hessian to precondition DFT's relaxation, 4 runs (10 atoms): 9 to 12 s each on 4 vCPUs (AMD EPYC), summing to 44 s.", "VASP, rev-vdW-DF2 relaxation in a fixed cell for the elastic constants, 4 runs (10 atoms, 200 k-points): from 1.9 min (2 steps) to 3.9 min (3 steps) on 16 vCPUs (AMD EPYC), summing to 11 min.", "Together these used 3.0 vCPU-hours."]}}